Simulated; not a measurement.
{"formula": "Li2O", "space_group": "Pnma", "property": "infrared spectrum", "method": {"name": "r²SCAN, from the harmonic vibrations at Γ and the Born charges", "program": "dft", "known_error": "In our tests of r²SCAN on 200 measured infrared and Raman lines of 41 crystals, half of the frequencies were within 1.6% and nine in ten within 7%, soft ones worst, but no intensity was compared with a measurement."}, "notes": ["By symmetry, the optical modes are 6Ag + 3B1g + 6B2g + 3B3g, seen in Raman spectra alone; 5B1u + 2B2u + 5B3u, seen in infrared spectra alone; and 3Au, seen in neither.", "The lines are at their harmonic, transverse frequencies. Stability away from Γ wasn't calculated. Only some are described one by one, mostly the strongest. Intensities are areas, averaged over directions and for a mole of the formula as it's written. A relative one has the largest as 100, and is null where symmetry forbids the line. Brackets give the direction of the field that is absorbed. Only the main shares of the kinetic energy are given. A line with no motion named may still stretch bonds.", "The remaining notes are on the crystal's structure and ground state.", "The gap in r²SCAN is typically 20 to 30% too narrow, by our tests."], "values": {"infrared_active_lines": 12, "strongest_line_cm-1": 295, "its_intensity_km_per_mol": 362, "total_intensity_km_per_mol": 1435, "highest_polar_longitudinal_frequency_cm-1": 747, "lines": [{"frequency_cm-1": 159, "symmetry": "Au", "relative_intensity": null, "raman_active": false, "kinetic_energy": "O 59%, Li 41%"}, {"frequency_cm-1": 189, "symmetry": "B3u (∥ a)", "relative_intensity": 31, "raman_active": false, "kinetic_energy": "Li 76%, O 24%"}, {"frequency_cm-1": 204, "symmetry": "B1u (∥ c)", "relative_intensity": 19, "raman_active": false, "kinetic_energy": "Li 75%, O 25%"}, {"frequency_cm-1": 295, "symmetry": "B2u (∥ b)", "relative_intensity": 100, "raman_active": false, "kinetic_energy": "Li 67%, O 33%", "motion": "stretches Li–O"}, {"frequency_cm-1": 376, "symmetry": "B1u (∥ c)", "relative_intensity": 43, "raman_active": false, "kinetic_energy": "O 75%, Li 25%"}, {"frequency_cm-1": 397, "symmetry": "B3u (∥ a)", "relative_intensity": 69, "raman_active": false, "kinetic_energy": "Li 76%, O 24%", "motion": "stretches Li–O"}, {"frequency_cm-1": 435, "symmetry": "B3u (∥ a)", "relative_intensity": 21, "raman_active": false, "kinetic_energy": "O 52%, Li 48%", "motion": "stretches Li–O"}, {"frequency_cm-1": 441, "symmetry": "B1u (∥ c)", "relative_intensity": 57, "raman_active": false, "kinetic_energy": "Li 60%, O 40%", "motion": "stretches Li–O"}, {"frequency_cm-1": 533, "symmetry": "B2u (∥ b)", "relative_intensity": 32, "raman_active": false, "kinetic_energy": "Li 86%", "motion": "stretches Li–O"}, {"frequency_cm-1": 687, "symmetry": "B3u (∥ a)", "relative_intensity": 0, "raman_active": false, "kinetic_energy": "Li 79%, O 21%"}], "all_absorbing_lines_cm-1": [189, 204, 295, 376, 397, 435, 441, 514, 533, 586, 672, 687], "their_relative_intensities": [31, 19, 100, 43, 69, 21, 57, 13, 32, 10, 2, 0]}, "structure": {"cell": {"a": 5.054, "b": 3.09, "c": 5.814}, "sites": [["Li", "4c", 0.0108, 0.25, 0.1589], ["Li", "4c", 0.141, 0.25, 0.58], ["O", "4c", 0.254, 0.25, 0.9006]], "relaxed_in": "r²SCAN", "starting_structure": "a calculated one from the Materials Cloud three-dimensional crystals database, as copied in the data set Massive Atomic Diversity"}, "ground_state": {"method": "r²SCAN", "program": "dft", "energy_above_hull_meV_per_atom": 89, "magnetic_order": "none"}, "notes_on_the_results": {"notes": ["The Born charges, as means over directions and each element's atoms, are 0.95 for Li and −1.91 for O.", "The remaining notes are on the crystal's structure and ground state.", "The crystal lies 89 meV per atom above another structure of this formula, a measured one (COD 4121514) in space group Fm-3m."]}, "run_times": {"this_property": ["r²SCAN DFPT Γ-point phonons, permittivity and Born charges with their ground state (12 atoms, 108 k-points): 71 s on 16 vCPUs (Intel Xeon)."]}}